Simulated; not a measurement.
{"material": "amorphous Ti₈₅Ge₁₀Si₅ oxide", "family": "optical oxide films and glasses", "design": {"base": "Ti", "second": "Si", "second_percent": 5, "third": "Ge", "third_percent": 10, "fourth": null, "fourth_percent": 0}, "nominal_atomic_percent": {"Ge": 3.33, "O": 66.67, "Si": 1.67, "Ti": 28.33}, "method": "One cell of this glass, which learned potentials quenched from the melt and DFT then relaxed. One cell's values scatter about the glass's. Springs kept the hot anions from pairing. So fast a quench leaves more disorder than a real glass has, and the composition may really crystallise or unmix. VASP then calculated the cells in r²SCAN+rVV10 at one k-point, without spin. A cell counts as relaxed if no force is over 0.15 eV/Å. A learned potential proposes how the ions follow a strain or a field, and directions in which it slides are pinned. That can leave one cell's modulus a fifth too high. The moduli are Voigt's averages, an upper bound. Neighbours are counted within 1.32 times the cation's usual distance to its three nearest anions, and their means are over the cations. The mean bond length averages each kind of bond's median. The formation energy is from the elements' crystals and molecules, whose runs had their own cutoff and k-meshes, with no correction. The electrons' responses are plain r²SCAN's. The spectrum is of independent electrons on a finer mesh, with the empty bands raised by HSE06's shift. Tauc's line is fitted where α is 30,000 to 200,000 per cm, and no gap is given where it ends well below the cells' lowest transitions. The index is at 633 nm, from ε∞ in a finite field, with that spectrum's dispersion.", "check_against_measurements": {"summary": "Against measurements on dense films and bulk glasses of oxides and oxynitrides, this method's mean error, and its root-mean-square error in a change, were: density 1% low and 5% (45 cases); Young's modulus 18% low and 21% (29 cases); index 1% high and 3% (34 cases); dielectric constant κ 3% low and 37% (76 cases); Tauc gap 13% low and 23% (31 cases, and 1 with no value). Over amorphous materials of all sorts, they were 1% high and 2% for 50 bond lengths, and 1% high and 13% for 53 coordination numbers. No formation energy or thermal conductivity was compared.", "properties": {"density": {"bar": "met", "least_change_taken_as_resolved": "12%"}, "Young's modulus": {"bar": "missed, with an error in a change of 21% (23% among films), against a bar of 11% and 64% for predicting no change", "least_change_taken_as_resolved": "26%"}, "refractive index": {"bar": "missed, with an error in a change of 4.1% among films, against a bar of 3.5% and 19% for predicting no change", "least_change_taken_as_resolved": "7%"}, "dielectric constant κ": {"bar": "missed, with an error in a change of 37% (45% among films), against a bar of 15% and 90% for predicting no change", "least_change_taken_as_resolved": "57%"}, "Tauc gap": {"bar": "missed, with an error in a change of 23%, against a bar of 9% and 39% for predicting no change", "least_change_taken_as_resolved": "26%"}, "mean bond length": {"bar": "missed, with an error in a change of 2.7% among films, against a bar of 2% and 22% for predicting no change", "least_change_taken_as_resolved": "4%"}, "mean coordination number": {"bar": "missed, with an error in a change of 13% (15% among films), against a bar of 10% and 69% for predicting no change", "least_change_taken_as_resolved": "17%"}}}, "atoms_in_the_cell": {"Ge": 3, "O": 66, "Si": 2, "Ti": 28}, "density_g_per_cm3": 3.682, "youngs_modulus_gpa": 85.756, "mean_coordination": 5.212, "mean_bond_length_angstrom": 1.893, "formation_energy_ev_per_atom": -3.114, "bulk_modulus_gpa": 74.186, "shear_modulus_gpa": 32.798, "failures": [], "structure_from_the_learned_potential": {"cubic_cell_side_angstrom": 10.641, "positions_angstrom": {"Ge": [[6.807, 7.795, 6.95], [4.596, 1.379, 1.89], [1.164, 4.819, 0.543]], "O": [[2.633, 4.106, 1.164], [7.883, 3.978, 0.888], [5.957, 0.511, 1.251], [4.562, 3.971, 8.085], [0.842, 6.475, 0.011], [5.577, 5.137, 0.579], [5.165, 1.006, 8.231], [8.181, 0.737, 7.086], [8.465, 5.402, 3.61], [10.122, 9.974, 9.246], [0.621, 7.448, 4.52], [0.247, 4.65, 5.04], [7.495, 8.972, 1.931], [4.583, 0.023, 5.877], [0.88, 1.316, 1.377], [6.077, 6.813, 2.928], [4.906, 5.187, 5.558], [4.016, 5.652, 2.772], [3.836, 0.371, 3.126], [9.099, 1.441, 10.358], [6.319, 7.405, 5.353], [9.691, 3.086, 2.985], [1.235, 2.022, 9.424], [9.75, 3.676, 8.375], [8.825, 2.677, 5.448], [4.886, 9.379, 9.643], [1.33, 7.951, 7.096], [1.268, 1.572, 4.137], [2.721, 6.363, 5.184], [1.915, 9.667, 4.044], [7.18, 2.946, 9.072], [3.608, 6.959, 10.524], [3.217, 2.17, 5.548], [2.138, 7.6, 2.25], [10.207, 10.056, 6.87], [6.929, 0.153, 4.407], [6.226, 7.427, 0.075], [4.735, 8.681, 1.691], [1.62, 4.646, 9.373], [2.278, 10.148, 6.448], [2.384, 4.073, 3.798], [0.524, 2.124, 6.642], [8.482, 7.976, 7.514], [9.063, 0.418, 2.02], [4.072, 8.513, 7.459], [8.212, 5.476, 9.24], [6.227, 2.335, 6.228], [3.877, 8.267, 4.311], [1.447, 8.357, 9.431], [10.26, 8.91, 1.03], [2.299, 9.784, 0.969], [9.675, 0.36, 4.355], [4.594, 2.986, 2.595], [8.473, 6.399, 1.318], [10.524, 6.097, 7.965], [3.205, 6.351, 8.089], [10.273, 3.955, 0.424], [2.106, 4.063, 6.871], [8.622, 8.382, 4.067], [6.628, 9.554, 7.227], [3.605, 1.562, 0.45], [2.461, 10.576, 8.882], [5.975, 6.789, 8.127], [0.452, 5.383, 2.295], [7.697, 9.726, 9.923], [8.459, 5.218, 6.563]], "Si": [[9.194, 5.219, 7.994], [3.447, 4.136, 2.567]], "Ti": [[10.472, 1.44, 2.837], [2.985, 0.467, 4.908], [3.139, 9.09, 2.673], [6.372, 0.528, 6.079], [8.603, 9.744, 8.02], [9.694, 1.119, 6.037], [1.242, 5.881, 3.988], [6.043, 9.424, 0.519], [5.8, 2.665, 7.956], [9.272, 4.6, 1.993], [7.201, 5.763, 0.086], [9.059, 4.369, 5.051], [1.207, 8.226, 0.715], [8.236, 10.031, 3.412], [4.582, 7.602, 9.008], [4.754, 6.655, 1.227], [7.816, 7.26, 2.886], [2.079, 8.217, 5.373], [2.072, 0.826, 0.027], [8.708, 3.085, 10.026], [4.849, 6.641, 4.458], [0.978, 3.261, 8.256], [1.436, 6.601, 8.74], [3.7, 5.017, 6.925], [9.163, 10.248, 0.24], [3.989, 10.268, 7.804], [1.665, 3.009, 5.238], [1.055, 9.576, 7.956]]}}, "structure_relaxed_by_dft": {"cubic_cell_side_angstrom": 10.639, "positions_angstrom": {"Ge": [[6.903, 7.734, 6.816], [4.602, 1.381, 1.895], [1.149, 4.84, 0.529]], "O": [[2.587, 4.067, 1.161], [7.885, 4.007, 0.924], [5.969, 0.506, 1.256], [4.516, 3.904, 8.057], [0.829, 6.497, 10.626], [5.571, 5.145, 0.58], [5.439, 1.028, 8.278], [8.176, 0.72, 7.14], [8.421, 5.358, 3.724], [10.223, 10.072, 9.211], [0.559, 7.432, 4.469], [0.2, 4.603, 5.084], [7.373, 8.884, 2.083], [4.573, 0.017, 6.016], [0.762, 1.211, 1.286], [5.971, 6.761, 2.883], [4.881, 5.219, 5.524], [3.929, 5.652, 2.743], [3.86, 0.358, 3.126], [9.019, 1.505, 10.309], [6.499, 7.315, 5.168], [9.641, 3.043, 2.966], [1.248, 2.053, 9.405], [9.762, 3.753, 8.403], [8.791, 2.656, 5.487], [4.969, 9.356, 9.637], [1.362, 7.934, 7.051], [1.195, 1.576, 4.085], [2.664, 6.356, 5.118], [1.921, 9.662, 3.955], [7.217, 3.233, 9.015], [3.609, 6.953, 10.432], [3.198, 2.122, 5.537], [2.162, 7.613, 2.171], [10.18, 10.02, 6.855], [6.889, 0.122, 4.441], [6.235, 7.423, 0.06], [4.731, 8.666, 1.65], [1.634, 4.669, 9.363], [2.11, 10.132, 6.305], [2.351, 4.049, 3.809], [0.499, 2.111, 6.654], [8.535, 7.942, 7.503], [8.987, 0.376, 2.007], [4.027, 8.569, 7.508], [8.337, 5.66, 9.368], [6.237, 2.358, 6.196], [3.876, 8.276, 4.317], [1.48, 8.382, 9.379], [10.286, 8.943, 1.012], [2.338, 9.791, 0.92], [9.634, 0.369, 4.347], [4.577, 2.996, 2.598], [8.399, 6.417, 1.522], [10.577, 6.12, 7.919], [3.235, 6.33, 8.022], [10.249, 3.984, 0.443], [2.085, 4.056, 6.83], [8.67, 8.412, 4.139], [6.66, 9.481, 7.18], [3.577, 1.56, 0.471], [2.546, 10.629, 8.842], [5.993, 6.77, 7.985], [0.435, 5.372, 2.305], [7.803, 9.687, 9.971], [8.402, 5.249, 6.664]], "Si": [[9.209, 5.31, 8.064], [3.4, 4.119, 2.565]], "Ti": [[10.411, 1.402, 2.81], [3.062, 0.398, 4.968], [3.109, 9.118, 2.612], [6.361, 0.534, 6.122], [8.62, 9.714, 8.029], [9.68, 1.097, 6.052], [1.175, 5.825, 4.023], [6.146, 9.367, 0.671], [5.882, 2.739, 7.929], [9.257, 4.605, 2.055], [7.24, 5.803, 0.192], [9.008, 4.36, 5.175], [1.214, 8.246, 0.657], [8.204, 10.02, 3.44], [4.628, 7.559, 8.931], [4.717, 6.636, 1.18], [7.72, 7.183, 3.187], [2.013, 8.214, 5.299], [2.046, 0.835, 10.63], [8.718, 3.171, 10.039], [4.771, 6.629, 4.375], [0.978, 3.292, 8.234], [1.482, 6.612, 8.715], [3.693, 4.97, 6.891], [9.275, 10.332, 0.179], [4.231, 10.251, 8.138], [1.632, 2.936, 5.207], [1.117, 9.588, 7.865]]}}, "run_times": ["melt and quench on the learned potential PET-MAD-S 1.6 (with VASP's single points, to correct its pressure), 6 runs (99 to 102 atoms): 9,361 to 9,831 s each on 4 vCPUs (AMD EPYC).", "r²SCAN+rVV10 relaxation in VASP, 6 runs (99 to 102 atoms): 711 to 10,071 s each on 16 vCPUs (AMD EPYC, Intel Xeon).", "r²SCAN response to a field in VASP, 4 runs (99 atoms): 983 to 4,799 s each on 16 vCPUs (AMD EPYC, Intel Xeon).", "r²SCAN+rVV10 force constants in VASP, 4 runs (99 atoms): 1,344 to 2,490 s each on 16 vCPUs (AMD EPYC, Intel Xeon).", "r²SCAN+rVV10 elastic constants in VASP, 6 runs (99 to 102 atoms): 1,773 to 4,278 s each on 16 vCPUs (AMD EPYC, Intel Xeon).", "HSE06 levels in VASP, 4 runs (99 atoms): 169 to 359 s each on 16 vCPUs (AMD EPYC, Intel Xeon).", "r²SCAN optical spectrum in VASP, 4 runs (99 atoms): 633 to 1,227 s each on 16 vCPUs (AMD EPYC, Intel Xeon)."]}